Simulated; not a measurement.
{"formula": "YP5", "space_group": "P2_1/m", "property": "large polarons", "method": {"name": "r²SCAN, by Fröhlich's model and Feynman's solution of it, from the band masses, the Born charges and the vibrations at Γ", "program": "dft", "known_error": "In our tests on six simple semiconductors and halides, the electrons' coupling lay within 20% of the value that follows from measurements in five (listed by Devreese, arXiv:cond-mat/0004497) and was half of it in CuCl (whose measured phonon we took from memory), and holes, edges of d or f bands and compounds of Pb, Bi or Po weren't tested."}, "notes": ["Masses are in electron masses, at the polar phonons' energy from each band edge, and α is the Fröhlich coupling. The model leaves out short-range forces, which can trap a carrier whatever its α.", "Here k is in the reciprocal vectors of the cell that is given."], "caution": "Some of these results are doubtful; see the notes after them.", "structure": {"cell": {"a": 4.97, "b": 9.419, "c": 5.367, "beta": 102.24}, "sites": [["Y", "2e", 0.0031, 0.25, 0.3476], ["P", "2e", 0.2811, 0.25, 0.8938], ["P", "4f", 0.288, 0.5287, 0.4035], ["P", "4f", 0.3846, 0.5919, 0.0456]], "relaxed_in": "r²SCAN", "starting_structure": "a calculated one from the Materials Project"}, "values": {"electron_frohlich_coupling": 0.213, "electron_polaron_binding_meV": 5.9, "electron_polaron_mass_m_e": 0.51, "hole_frohlich_coupling": 0.245, "hole_polaron_binding_meV": 6.7, "hole_polaron_mass_m_e": 0.72, "mean_longitudinal_polar_phonon_meV": 27}, "ground_state": {"method": "r²SCAN", "program": "dft", "energy_above_hull_meV_per_atom": 0, "magnetic_order": "none"}, "notes_on_the_results": {"notes": ["ε∞ is 11.37 and ε₀ is 13.4, and 1/ε∞ − 1/ε₀, as a mean over directions, is 0.0131. The longitudinal polar modes that screen most lie between 20 and 53 meV.", "Electrons, at a point near k = (0, 0.08, 0.5): the conductivity mass is 0.49, and α uses ⟨√m⟩² = 0.53. Summed over the polar modes, α is 0.21, and with a mean phonon of 28 meV the length √(ħ/2mω) is 16.1 Å. The polaron is bound by 5.9 meV, and its mass is 0.51. With the band's anisotropy, the coupling is taken to add to the polaron's mass as α = 0.24 would in a round band. By direction and band, the masses run from about 0.33 to 1.2 or more, so one mass stands for them only roughly.", "Holes, at the zone-boundary point k = (0.5, 0, 0): the conductivity mass is 0.68, and α uses ⟨√m⟩² = 0.71. Summed over the polar modes, α is 0.24, and with a mean phonon of 27 meV the length √(ħ/2mω) is 14.0 Å. The polaron is bound by 6.7 meV, and its mass is 0.72.", "With so narrow a calculated gap, ε∞ and a light band's mass can be far off, and the polarons' values with them.", "The remaining notes are on the crystal's structure and ground state.", "In r²SCAN, a gap as narrow as this crystal's is often half the real one, or less."]}, "run_times": {"this_property": ["r²SCAN DFPT Γ-point phonons, permittivity and Born charges with their ground state (12 atoms, 108 k-points, 192-point k-mesh for the field's response in a reduced basis): 3.1 min on 16 vCPUs (AMD EPYC).", "r²SCAN single point with band energies, 2 runs (12 atoms, 108 k-points): 6 s (bands at 105 k-points) and 8 s (bands at 197 k-points) on 16 vCPUs (AMD EPYC).", "r²SCAN single point with band energies (12 atoms, 108 k-points, bands at 1 k-point): 7 s on 4 vCPUs (AMD EPYC).", "Together these used 53 vCPU-minutes."]}}